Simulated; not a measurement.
{"formula": "Co(VO)2(PO4)2·4H2O", "space_group": "P-1", "property": "magnetic ground state among collinear orders", "method": {"name": "r²SCAN+U (U = 2.3 eV on Co and 1 eV on V)", "program": "dft", "known_error": "On oxides and halides with a U in our tests, it told rightly whether a magnet has a net moment or is an antiferromagnet in 158 of 184, missed measured ordered moments by 0.3 μB on average, and gave an order to 10 of 11 that really have none. Its competing phases and elements may have used one too. Put on one zero, their energies agreed within 0.13 meV per atom in nine of ten, but about one magnetic run in fifty ended in another state."}, "notes": ["The moments are spins alone, and a site's is that within a sphere whose radius is about 0.4 of its atom's shortest bond.", "A label such as O2 counts that element's sites, in the structure's order.", "The crystal's structure is within 0.1 Å of space group I4/m.", "In our tests on oxides, the gap in r²SCAN with a U missed measured ones by 0.5 eV on average, and was about as often too wide as too narrow.", "With a U, an order of the d orbitals can distort a crystal far more than it really does."], "caution": "Some of these results are doubtful; see the notes after them.", "values": {"magnetic_order": "antiferromagnetic", "kind_of_order_is_decided_in_this_method": false, "net_moment_μB_per_formula_unit": 0.0, "site_moments_μB": {"Co": [2.62, -2.62], "V": [0.72, -0.72], "O2": [0.09, -0.09]}, "list_of_orders": [{"order": "spins opposed in none of the Co–V pairs at 3.70 Å, half of the V–V pairs at 4.48 Å, half of the Co–V pairs at 5.31 Å, all of the V–V pairs at 5.97 Å and all of the Co–Co pairs at 6.25 Å", "energy_meV_per_magnetic_atom": -0.3}, {"order": "the ground state's order (spins opposed in none of the Co–V pairs at 3.70 Å, half of the V–V pairs at 4.48 Å, half of the Co–V pairs at 5.31 Å, none of the V–V pairs at 5.97 Å and all of the Co–Co pairs at 6.25 Å)", "energy_meV_per_magnetic_atom": -0.3}, {"order": "spins opposed in none of the Co–V pairs at 3.70 Å, half of the V–V pairs at 4.48 Å, none of the Co–V pairs at 5.31 Å, all of the V–V pairs at 5.97 Å and half of the Co–Co pairs at 6.25 Å", "energy_meV_per_magnetic_atom": -0.1}, {"order": "parallel spins", "energy_meV_per_magnetic_atom": 0}, {"order": "spins opposed in all of the Co–V pairs at 3.70 Å, half of the V–V pairs at 4.48 Å, half of the Co–V pairs at 5.31 Å, all of the V–V pairs at 5.97 Å and all of the Co–Co pairs at 6.25 Å", "energy_meV_per_magnetic_atom": 8.6}, {"order": "Co opposed to V (spins opposed in all of the Co–V pairs at 3.70 Å, none of the V–V pairs at 4.48 Å, all of the Co–V pairs at 5.31 Å, none of the V–V pairs at 5.97 Å and none of the Co–Co pairs at 6.25 Å)", "energy_meV_per_magnetic_atom": 8.9}]}, "structure": {"cell": {"a": 6.252, "b": 6.252, "c": 7.977, "alpha": 112.9, "beta": 112.57, "gamma": 90.01}, "sites": [["Co", "1a", 0, 0, 0], ["V", "2i", 0.2756, 0.2764, 0.5533], ["H", "2i", 0.1179, 0.3042, 0.885], ["H", "2i", 0.2428, 0.4178, 0.1232], ["H", "2i", 0.2983, 0.7601, 0.8815], ["H", "2i", 0.4193, 0.8827, 0.1199], ["P", "2i", 0.2501, 0.7498, 0.5001], ["O", "2i", 0.0137, 0.2968, 0.6372], ["O", "2i", 0.1581, 0.1575, 0.3138], ["O", "2i", 0.1917, 0.2702, 0.002], ["O", "2i", 0.2698, 0.8097, 0.0023], ["O", "2i", 0.2952, 0.6211, 0.6372], ["O", "2i", 0.3387, 0.0147, 0.6367], ["O", "2i", 0.3806, 0.6598, 0.3637]], "relaxed_in": "r²SCAN+U (U = 2.3 eV on Co and 1 eV on V)", "starting_structure": "a measured one from the Crystallography Open Database"}, "ground_state": {"method": "r²SCAN+U", "program": "dft", "energy_above_hull_meV_per_atom": 0}, "notes_on_the_results": {"notes": ["By their coarse meshes of k-points, the list's energies can be several meV off.", "The crystal's relaxation began in space group I4/m with 27 atoms in the primitive cell, and didn't keep that symmetry.", "The magnetic order is undecided, since the lowest states are too close to rank with confidence. One of them has a net moment of 5.0 μB per formula unit, and the values are for another. Spins are parallel out to 3.70 Å, and opposed in half of the V–V pairs at 4.48 Å and in half of the Co–V pairs at 5.31 Å. The spins form alternating (1 −1 0) layers, 4.4 Å apart. The pairs that O bridges at over 140° are Co–O–V at 3.70 Å (179°), all parallel.", "This is the lowest state found from 19 collinear starts. The list's distances and energies, per Co or V atom, are from rougher runs with fewer k-points, on the structure relaxed from parallel spins. With the full k-points, and relaxed only where that promised a gain, this state lies 0.3 meV per Co or V atom below parallel spins. Relaxing this order promised next to no gain, so its structure is the one to which the parallel start relaxed. The gap depends on the order: in r²SCAN+U and on the same k-points, another state, with a net moment of 5.0 μB per formula unit, has a gap that is 0.21 eV narrower. The list leaves out further states, from −0.1 up.", "The electrons with a U may settle in several states, and this is the lowest that a search found in this cell. The orbitals with a U have less symmetry than the starting structure, and the atoms were free to follow."]}}